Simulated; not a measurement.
{"formula": "Cs4Ce3ThTe8", "space_group": "R-3m", "property": "magnetic ground state among collinear orders", "method": {"name": "r²SCAN+rVV10", "program": "dft", "known_error": "On compounds of Ce, Yb and the actinides in our tests, it told rightly whether a magnet has a net moment or is an antiferromagnet in 29 of 41, and gave moments to 30 of 43 that have no magnetic order. Its competing phases and elements may have used any of our builds. Put on one zero, their energies agreed within 0.13 meV per atom in nine of ten, but about one magnetic run in fifty ended in another state."}, "notes": ["The moments are spins alone, and a site's is that within a sphere whose radius is about 0.4 of its atom's shortest bond.", "The polarisation is averaged over about 0.1 eV.", "r²SCAN leaves the 4f electron of trivalent Ce at the Fermi level, which can make an insulator a metal. A partly filled 4f shell has several states in r²SCAN, and a calculation can end in one that is up to 0.1 eV per atom above the lowest.", "r²SCAN+rVV10 can give a metal moments that are too large, or that the real one lacks, and can choose the wrong order.", "The moment on Ce is the spin alone, without the orbital moment, which opposes the spin and is usually larger."], "caution": "Some of these results are doubtful; see the notes after them.", "structure": {"cell": {"a": 9.324, "c": 26.628}, "sites": [["Cs", "3a", 0, 0, 0], ["Cs", "9e", 0.5, 0, 0], ["Ce", "9d", 0.5, 0, 0.5], ["Th", "3b", 0, 0, 0.5], ["Te", "6c", 0, 0, 0.233], ["Te", "18h", 0.1631, 0.8369, 0.566]], "relaxed_in": "r²SCAN+rVV10", "starting_structure": "a calculated one from the Alexandria database"}, "values": {"magnetic_order": "ferrimagnetic", "kind_of_order_is_decided_in_this_method": false, "net_moment_μB_per_formula_unit": 1.26, "magnetisation_T": 0.022, "site_moments_μB": {"Ce": [1.14, -1.13]}, "spin_polarisation_at_fermi_level_percent": 23, "list_of_orders": [{"order": "the ground state's order (spins opposed in 2/3 of the Ce–Ce pairs at 4.66 Å and 2/3 at 9.28 Å)", "energy_meV_per_magnetic_atom": -43}, {"order": "spins opposed in 2/3 of the Ce–Ce pairs at 4.66 Å and 1/3 at 9.28 Å", "energy_meV_per_magnetic_atom": -27}, {"order": "spins opposed in none of the Ce–Ce pairs at 4.66 Å and all at 9.28 Å", "energy_meV_per_magnetic_atom": -1.8}, {"order": "parallel spins", "energy_meV_per_magnetic_atom": 0}]}, "ground_state": {"method": "r²SCAN+rVV10", "program": "dft", "energy_above_hull_meV_per_atom": 6}, "notes_on_the_results": {"notes": ["By their coarse meshes of k-points, the list's energies can be several meV off.", "The magnetic order is undecided, since the states that were compared may fill their orbitals differently. The values are for the one that ends lowest. Spins are opposed in 2/3 of the Ce–Ce pairs at 4.66 Å.", "This is the lowest state found from five collinear starts. The list's distances and energies, per Ce, are from rougher runs with fewer k-points, on the structure relaxed from parallel spins. With the two compared states relaxed and with the full k-points, this state lies 42 meV per Ce below parallel spins. The list leaves out the state without moments, which lies at +634.", "In our runs on such 4f spins, the parallel order and the best opposed one mostly lie within a few meV, so a difference this large probably comes from another filling of the 4f orbitals. So the order is in doubt.", "The ground state's Fermi level lies about 0.2 eV above a gap of about 0.6 eV, with 1 electron between them for every 16 atoms. It isn't a half-metal: the minority spin has a gap of 0.63 eV, but the Fermi level lies 0.19 eV above it.", "A further run with spin–orbit coupling didn't finish."]}}